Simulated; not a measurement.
{"material": "amorphous Al₃₅Ti₃₅Ta₃₀ oxide", "family": "amorphous high-κ oxides", "design": {"base": "Ti", "second": "Al", "second_percent": 35, "third": "Ta", "third_percent": 30, "fourth": null, "fourth_percent": 0, "nitrogen": 0}, "nominal_atomic_percent": {"Al": 11.76, "O": 66.39, "Ta": 10.08, "Ti": 11.76}, "method": "One cell of this glass, which learned potentials quenched from the melt and DFT then relaxed. One cell's values scatter about the glass's. Springs kept the hot anions from pairing. So fast a quench leaves more disorder than a real glass has, and the composition may really crystallise or unmix. VASP then calculated the cells in r²SCAN+rVV10 at one k-point, without spin. A cell counts as relaxed if no force is over 0.15 eV/Å. A learned potential proposes how the ions follow a strain or a field, and directions in which it slides are pinned. That can leave one cell's modulus a fifth too high. The moduli are Voigt's averages, an upper bound. Neighbours are counted within 1.32 times the cation's usual distance to its three nearest anions, and their means are over the cations. The mean bond length averages each kind of bond's median. The formation energy is from the elements' crystals and molecules, whose runs had their own cutoff and k-meshes, with no correction. The electrons' responses are plain r²SCAN's. The spectrum is of independent electrons on a finer mesh, with the empty bands raised by HSE06's shift. Tauc's line is fitted where α is 30,000 to 200,000 per cm, and no gap is given where it ends well below the cells' lowest transitions. The index is at 633 nm, from ε∞ in a finite field, with that spectrum's dispersion.", "check_against_measurements": {"summary": "Against measurements on dense films and bulk glasses of oxides and oxynitrides, this method's mean error, and its root-mean-square error in a change, were: density 1% low and 5% (45 cases); Young's modulus 18% low and 21% (29 cases); index 1% high and 3% (34 cases); dielectric constant κ 3% low and 37% (76 cases); Tauc gap 13% low and 23% (31 cases, and 1 with no value). Over amorphous materials of all sorts, they were 1% high and 2% for 50 bond lengths, and 1% high and 13% for 53 coordination numbers. No formation energy or thermal conductivity was compared.", "properties": {"density": {"bar": "met", "least_change_taken_as_resolved": "12%"}, "Young's modulus": {"bar": "missed, with an error in a change of 21% (23% among films), against a bar of 11% and 64% for predicting no change", "least_change_taken_as_resolved": "26%"}, "refractive index": {"bar": "missed, with an error in a change of 4.1% among films, against a bar of 3.5% and 19% for predicting no change", "least_change_taken_as_resolved": "7%"}, "dielectric constant κ": {"bar": "missed, with an error in a change of 37% (45% among films), against a bar of 15% and 90% for predicting no change", "least_change_taken_as_resolved": "57%"}, "Tauc gap": {"bar": "missed, with an error in a change of 23%, against a bar of 9% and 39% for predicting no change", "least_change_taken_as_resolved": "26%"}, "mean bond length": {"bar": "missed, with an error in a change of 2.7% among films, against a bar of 2% and 22% for predicting no change", "least_change_taken_as_resolved": "4%"}, "mean coordination number": {"bar": "missed, with an error in a change of 13% (15% among films), against a bar of 10% and 69% for predicting no change", "least_change_taken_as_resolved": "17%"}}}, "atoms_in_the_cell": {"Al": 12, "O": 67, "Ta": 10, "Ti": 12}, "density_g_per_cm3": 5.324, "youngs_modulus_gpa": 132.972, "mean_coordination": 5.529, "mean_bond_length_angstrom": 1.916, "formation_energy_ev_per_atom": -3.184, "bulk_modulus_gpa": 100.703, "shear_modulus_gpa": 51.945, "failures": [], "structure_from_the_learned_potential": {"cubic_cell_side_angstrom": 10.718, "positions_angstrom": {"Al": [[6.621, 0.196, 1.254], [7.312, 6.945, 8.536], [4.066, 0.438, 0.3], [3.448, 2.568, 8.742], [0.007, 3.73, 1.353], [8.689, 4.762, 4.211], [3.343, 9.854, 8.742], [1.286, 4.327, 9.444], [7.367, 8.141, 1.819], [8.203, 9.664, 4.153], [4.554, 6.85, 7.959], [3.375, 7.332, 3.659]], "O": [[4.373, 3.898, 2.125], [3.361, 0.953, 9.455], [3.469, 6.643, 0.338], [1.121, 5.533, 0.15], [1.489, 9.686, 3.012], [1.908, 3.304, 8.04], [3.698, 9.892, 4.847], [9.74, 8.742, 4.093], [0.662, 10.613, 5.35], [8.889, 6.42, 7.538], [1.574, 3.801, 2.088], [7.673, 4.874, 2.754], [9.518, 4.011, 6.181], [4.333, 5.209, 7.301], [4.049, 2.228, 6.92], [1.825, 7.435, 4.597], [0.113, 8.581, 6.908], [8.253, 6.238, 9.997], [8.794, 0.649, 4.521], [4.107, 1.542, 4.11], [3.804, 8.51, 2.434], [1.896, 9.279, 10.039], [10.481, 4.656, 8.414], [8.798, 0.204, 6.955], [5.562, 1.36, 0.223], [6.634, 2.106, 2.734], [6.549, 9.166, 0.689], [10.644, 7.486, 9.45], [5.218, 3.081, 8.828], [4.813, 10.13, 7.479], [9.526, 4.946, 0.943], [1.646, 3.797, 5.067], [7.361, 9.088, 5.697], [7.697, 5.912, 5.133], [6.256, 6.765, 1.318], [10.651, 1.921, 6.644], [10.394, 10.707, 0.76], [4.982, 0.036, 2.05], [1.743, 6.079, 8.538], [5.509, 3.737, 5.108], [10.379, 0.594, 8.98], [6.718, 3.881, 0.225], [7.854, 10.488, 2.534], [2.624, 0.292, 1.332], [7.958, 1.12, 0.334], [4.833, 6.937, 4.54], [6.0, 7.31, 7.008], [7.126, 8.262, 3.514], [6.856, 5.067, 7.984], [8.629, 2.966, 4.257], [8.916, 7.461, 1.478], [7.524, 2.882, 6.933], [2.681, 5.867, 2.946], [5.633, 7.036, 9.434], [9.724, 2.336, 1.788], [6.844, 0.837, 8.658], [0.68, 5.739, 6.158], [7.563, 8.753, 8.485], [2.045, 10.476, 7.596], [4.362, 9.511, 10.305], [0.336, 2.972, 10.452], [8.585, 2.925, 9.316], [10.336, 5.259, 3.668], [3.3, 7.981, 8.471], [6.256, 0.706, 5.778], [0.82, 7.826, 1.056], [2.958, 3.814, 10.25]], "Ta": [[7.528, 5.307, 0.964], [7.054, 10.173, 7.438], [4.462, 0.611, 5.951], [9.715, 1.551, 10.424], [0.034, 6.8, 7.623], [1.172, 9.711, 1.064], [8.576, 4.285, 7.885], [6.534, 7.326, 5.152], [0.267, 10.626, 7.195], [2.958, 4.756, 1.258]], "Ti": [[0.674, 8.985, 4.545], [3.569, 10.252, 3.017], [5.064, 7.924, 0.202], [5.438, 3.867, 6.994], [10.07, 6.687, 0.352], [8.387, 1.641, 2.922], [1.994, 7.284, 9.953], [0.755, 3.694, 6.619], [5.169, 2.898, 3.531], [1.255, 5.453, 4.286], [8.849, 1.972, 5.913], [6.593, 2.298, 9.78]]}}, "structure_relaxed_by_dft": {"cubic_cell_side_angstrom": 10.564, "positions_angstrom": {"Al": [[6.46, 0.332, 1.301], [7.163, 6.884, 8.453], [3.936, 0.496, 0.322], [3.383, 2.551, 8.598], [10.545, 3.831, 1.637], [8.615, 4.585, 4.18], [3.25, 9.739, 8.643], [1.247, 4.28, 9.323], [7.341, 8.304, 1.818], [8.134, 9.418, 4.164], [4.454, 6.738, 7.886], [3.401, 7.304, 3.631]], "O": [[4.385, 3.742, 2.073], [3.24, 0.964, 9.319], [3.407, 6.54, 0.314], [1.104, 5.494, 0.157], [1.442, 9.523, 2.956], [1.84, 3.239, 7.916], [3.557, 9.542, 4.789], [9.639, 8.458, 4.08], [0.628, 10.502, 5.217], [8.751, 6.364, 7.389], [1.656, 3.764, 2.121], [7.563, 4.783, 2.748], [9.378, 3.955, 5.969], [4.229, 5.126, 7.15], [3.957, 2.187, 6.79], [1.826, 7.264, 4.499], [0.237, 8.498, 6.781], [8.134, 6.192, 9.848], [8.702, 0.539, 4.417], [3.872, 1.381, 4.102], [3.805, 8.417, 2.333], [1.739, 9.236, 9.785], [10.326, 4.611, 8.214], [8.74, 0.215, 6.86], [5.429, 1.406, 0.19], [6.518, 1.84, 2.686], [6.406, 9.173, 0.625], [10.492, 7.394, 9.258], [5.144, 3.032, 8.655], [4.799, 9.923, 7.512], [9.338, 4.879, 0.884], [1.813, 3.735, 4.976], [7.376, 8.882, 5.716], [7.598, 5.685, 5.134], [6.178, 6.822, 1.389], [10.527, 1.923, 6.479], [10.093, 10.528, 0.725], [4.802, 0.122, 2.018], [1.735, 5.947, 8.381], [5.398, 3.588, 4.946], [10.397, 0.74, 8.843], [6.537, 3.945, 0.199], [7.774, 10.119, 2.449], [2.466, 0.39, 1.314], [7.849, 1.303, 0.517], [4.781, 6.787, 4.543], [5.913, 7.245, 6.985], [7.031, 8.068, 3.521], [6.715, 5.005, 7.897], [8.418, 2.812, 4.145], [8.781, 7.394, 1.467], [7.366, 2.835, 6.774], [2.793, 5.804, 2.885], [5.505, 6.95, 9.365], [9.721, 2.286, 1.865], [6.872, 0.859, 8.597], [0.628, 5.641, 5.913], [7.498, 8.659, 8.477], [2.235, 10.444, 7.251], [4.169, 9.396, 10.224], [0.349, 3.043, 10.422], [8.492, 2.936, 9.159], [10.257, 4.86, 3.382], [3.184, 7.885, 8.334], [6.029, 0.552, 5.702], [0.841, 7.722, 1.015], [2.952, 3.772, 10.054]], "Ta": [[7.378, 5.337, 1.007], [6.921, 10.015, 7.392], [4.212, 0.458, 5.952], [9.619, 1.659, 10.299], [0.068, 6.685, 7.455], [1.078, 9.617, 1.009], [8.423, 4.26, 7.692], [6.487, 7.152, 5.132], [0.336, 10.53, 7.076], [3.008, 4.69, 1.213]], "Ti": [[0.702, 8.803, 4.537], [3.407, 10.159, 3.007], [4.968, 7.882, 0.314], [5.334, 3.775, 6.841], [9.891, 6.6, 0.307], [8.34, 1.49, 2.815], [1.951, 7.215, 9.808], [0.78, 3.667, 6.465], [5.048, 2.672, 3.461], [1.356, 5.276, 4.094], [8.717, 1.885, 5.801], [6.516, 2.353, 9.674]]}}, "run_times": ["melt and quench on the learned potential PET-MAD-S 1.6 (with VASP's single points, to correct its pressure), 6 runs (99 to 101 atoms): 7,294 to 8,569 s each on 4 vCPUs (AMD EPYC).", "r²SCAN+rVV10 relaxation in VASP, 6 runs (99 to 101 atoms): 817 to 2,281 s each on 16 vCPUs (AMD EPYC, Intel Xeon).", "r²SCAN response to a field in VASP, 4 runs (101 atoms): 1,600 to 1,848 s each on 16 vCPUs (AMD EPYC).", "r²SCAN+rVV10 force constants in VASP, 4 runs (101 atoms): 624 to 865 s each on 16 vCPUs (AMD EPYC, Intel Xeon).", "r²SCAN+rVV10 elastic constants in VASP, 6 runs (99 to 101 atoms): 756 to 1,245 s each on 16 vCPUs (AMD EPYC, Intel Xeon).", "HSE06 levels in VASP, 4 runs (101 atoms): 162 to 254 s each on 16 vCPUs (AMD EPYC).", "r²SCAN optical spectrum in VASP, 4 runs (101 atoms): 513 to 1,344 s each on 16 vCPUs (AMD EPYC, Intel Xeon)."]}